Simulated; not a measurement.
{"series": "Zn on W's site in different crystals", "what_changes": "the host, in order of its band gap", "about": "These values are gathered from the members' own records, and the series may have further members that aren't given here. A pair of members is compared in the methods that have both. The methods disagree on it if two put it in opposite orders, each by more than any stated margin, and it's otherwise too close to tell if one is within that margin. Signs are counted likewise. A percentage is null where the mean size is within the margin. Agreement between methods doesn't show that they're right.", "quantities": [{"quantity": "the donor level, at which it stops being positive, in eV below the conduction-band bottom", "methods_and_checks": ["Each member is one guest atom in a supercell at one k-point, corrected for the cell's size, and usually by a larger cell in r²SCAN, which in narrow gaps has four. With VASP its structures were searched for in PBEsol and relaxed in r²SCAN, with rVV10 where that is named. The hybrids HSE06 and DD-RSH-CAM, in our DFT code, start mainly from those and from each other's, and r²SCAN's levels are set against HSE06's band edges, so the three aren't independent. Spin–orbit coupling is left out. Where an element has several sites, members may be on different ones. A value that isn't settled is left out, and the members' own records have further doubts. On 104 measured levels r²SCAN was 14% of the gap off on average, which passed our mark. It missed on 3d metals on a site and in Ge. On 105 measured levels HSE06 was 13% of the gap off on average, which passed our mark. It missed on 3d metals on a site, on interstitials and in Ge. On 98 measured levels DD-RSH-CAM was 16% of the gap off on average, which passed our mark. It missed on 3d metals on a site, on interstitials, in Ge, on single acceptors, on interstitial hydrogen and on 3d metals. The tests of the method as it's run here weren't blind: the calculation, and our rules for which values count, were refined after results on those cases had been seen, though nothing was fitted to them. In earlier blind tests against measurement, all three passed our mark on hydrogen and missed it on single donors, and r²SCAN passed it on 3d metals and missed it on single acceptors. A level in the gap is never negative, so the tally of signs says nothing here."], "members": [{"member": "WSe2 (P6_3/mmc)", "r²SCAN+rVV10": 1.33, "HSE06": 1.42, "DD-RSH-CAM": 1.4}, {"member": "WS2 (P6_3/mmc)", "note": "None is counted, though there may be one, in each method."}, {"member": "WO3 (P2_1/c)", "r²SCAN": 1.67, "HSE06": 1.66, "DD-RSH-CAM": 2.01}], "agreement": {"margin": 0.05, "all methods": {"on_each_member's_sign": {"agree": 2, "disagree": 0}, "on_each_pair's_order": {"agree": 1, "disagree": 0}}, "DD-RSH-CAM against HSE06": {"on_each_member's_sign": {"agree": 2, "disagree": 0}, "on_each_pair's_order": {"agree": 1, "disagree": 0}, "mean_difference": 0.165, "mean_absolute_difference_as_percent_of_the_mean_size": 12.0, "mean_absolute_difference_in_changes_between_members_as_percent_of_their_mean_size": 154.2}}}, {"quantity": "the acceptor level, at which it turns negative, in eV above the valence-band top", "methods_and_checks": ["Each member is one guest atom in a supercell at one k-point, corrected for the cell's size, and usually by a larger cell in r²SCAN, which in narrow gaps has four. With VASP its structures were searched for in PBEsol and relaxed in r²SCAN, with rVV10 where that is named. The hybrids HSE06 and DD-RSH-CAM, in our DFT code, start mainly from those and from each other's, and r²SCAN's levels are set against HSE06's band edges, so the three aren't independent. Spin–orbit coupling is left out. Where an element has several sites, members may be on different ones. A value that isn't settled is left out, and the members' own records have further doubts. On 104 measured levels r²SCAN was 14% of the gap off on average, which passed our mark. It missed on 3d metals on a site and in Ge. On 105 measured levels HSE06 was 13% of the gap off on average, which passed our mark. It missed on 3d metals on a site, on interstitials and in Ge. On 98 measured levels DD-RSH-CAM was 16% of the gap off on average, which passed our mark. It missed on 3d metals on a site, on interstitials, in Ge, on single acceptors, on interstitial hydrogen and on 3d metals. The tests of the method as it's run here weren't blind: the calculation, and our rules for which values count, were refined after results on those cases had been seen, though nothing was fitted to them. In earlier blind tests against measurement, all three passed our mark on hydrogen and missed it on single donors, and r²SCAN passed it on 3d metals and missed it on single acceptors. A level in the gap is never negative, so the tally of signs says nothing here."], "members": [{"member": "WSe2 (P6_3/mmc)", "r²SCAN+rVV10": 0.37, "HSE06": 0.29, "DD-RSH-CAM": 0.32}, {"member": "WS2 (P6_3/mmc)", "r²SCAN+rVV10": 0.33, "HSE06": 0.17, "DD-RSH-CAM": 0.22}, {"member": "WO3 (P2_1/c)", "r²SCAN": 1.61, "HSE06": 1.77, "DD-RSH-CAM": 2.44}], "agreement": {"margin": 0.05, "all methods": {"on_each_member's_sign": {"agree": 3, "disagree": 0}, "on_each_pair's_order": {"agree": 2, "disagree": 0, "too_close_to_tell": 1}}, "DD-RSH-CAM against HSE06": {"on_each_member's_sign": {"agree": 3, "disagree": 0}, "on_each_pair's_order": {"agree": 3, "disagree": 0}, "mean_difference": 0.25, "mean_absolute_difference_as_percent_of_the_mean_size": 33.6, "mean_absolute_difference_in_changes_between_members_as_percent_of_their_mean_size": 40.0}, "r²SCAN+rVV10 against HSE06": {"on_each_member's_sign": {"agree": 2, "disagree": 0}, "on_each_pair's_order": {"agree": 0, "disagree": 0, "too_close_to_tell": 1}, "mean_difference": 0.12, "mean_absolute_difference_as_percent_of_the_mean_size": 52.2, "mean_absolute_difference_in_changes_between_members_as_percent_of_their_mean_size": 66.7}}}, {"quantity": "formation energy from the elements at 0 K, with the Fermi level in mid-gap, in eV", "methods_and_checks": ["The guest comes from its element at 0 K, and any atom that it replaces returns to its own, so no compound limits their chemical potentials. The Fermi level is in the middle of HSE06's gap, and each method has its own lowest charge there. The elements have r²SCAN's structures and magnetic orders in each method, but for weak moments and moves worth under 0.05 eV, and any change that r²SCAN found in a larger supercell is added in each. Unless it's noted otherwise, the r²SCAN and rev-vdW-DF2 values are VASP's, shifted by our DFT code's difference from it on single points in r²SCAN. The HSE06 value comes from the same code and supercells as its levels, with no dispersion forces. The rev-vdW-DF2 value comes from single points in VASP on r²SCAN's structures and spins, at each charge within 0.5 eV of the lowest in r²SCAN. HSE06's and rev-vdW-DF2's formation energies haven't been checked against measurements."], "members": [{"member": "WSe2 (P6_3/mmc)", "note": "HSE06's value rests on elemental W, and a hybrid is poorly suited to a metal with partly filled d bands.", "r²SCAN+rVV10": 3.72, "HSE06": 3.92, "rev-vdW-DF2": 3.7}, {"member": "WS2 (P6_3/mmc)", "note": "HSE06's value rests on elemental W, and a hybrid is poorly suited to a metal with partly filled d bands.", "r²SCAN+rVV10": 4.6, "HSE06": 4.8, "rev-vdW-DF2": 4.57}, {"member": "WO3 (P2_1/c)", "r²SCAN": 8.61, "rev-vdW-DF2": 8.41}], "agreement": {"margin": 0.1, "all methods": {"on_each_member's_sign": {"agree": 3, "disagree": 0}, "on_each_pair's_order": {"agree": 1, "disagree": 0}}, "r²SCAN+rVV10 against rev-vdW-DF2": {"on_each_member's_sign": {"agree": 2, "disagree": 0}, "on_each_pair's_order": {"agree": 1, "disagree": 0}, "mean_difference": 0.025, "mean_absolute_difference_as_percent_of_the_mean_size": 0.6, "mean_absolute_difference_in_changes_between_members_as_percent_of_their_mean_size": 1.1}, "HSE06 against rev-vdW-DF2": {"on_each_member's_sign": {"agree": 2, "disagree": 0}, "on_each_pair's_order": {"agree": 1, "disagree": 0}, "mean_difference": 0.225, "mean_absolute_difference_as_percent_of_the_mean_size": 5.4, "mean_absolute_difference_in_changes_between_members_as_percent_of_their_mean_size": 1.1}}}]}